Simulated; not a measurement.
{"formula": "Sc8FeGa2", "space_group": "C2/m", "property": "magnetic moments under pressure", "method": {"name": "r²SCAN, from cells of slightly less and more volume with the shape and atoms relaxed, at 0 K", "program": "dft", "known_error": "In our tests of r²SCAN on three strongly magnetic metals, the net moment's fall with pressure was within 12% of the measured one in two of them, but three times too small in YFe₂, and in 29 crystals whose d ln m/d ln V was 1 or more, another meta-GGA found no magnetic order in half, and typically differed by a factor of two in the rest."}, "notes": ["The remaining notes are on the crystal's structure and ground state.", "r²SCAN puts the magnetic metals Cr, Fe and Co too low in energy beside many of their compounds, so one that has been made can seem unstable, most of all where that element is among its competing phases.", "r²SCAN can give a metal moments that are too large, or that the real one lacks, and can choose the wrong order."], "values": {"log_moment_slope_with_log_volume": 2.95, "hydrostatic_bulk_modulus_GPa": 66.8}, "structure": {"cell": {"a": 15.894, "b": 4.893, "c": 6.354, "beta": 112.9}, "sites": [["Sc", "4i", 0.0981, 0, 0.4162], ["Sc", "4i", 0.1486, 0, 0.9338], ["Sc", "4i", 0.304, 0, 0.7353], ["Sc", "4i", 0.4871, 0, 0.2224], ["Fe", "2a", 0, 0, 0], ["Ga", "4i", 0.3224, 0, 0.3114]], "relaxed_in": "r²SCAN", "starting_structure": "a calculated one from the Alexandria database"}, "ground_state": {"method": "r²SCAN", "program": "dft", "energy_above_hull_meV_per_atom": 66, "magnetic_order": "ferrimagnetic"}, "notes_on_the_results": {"notes": ["With 2% less and more volume (steps of 0.02 in ln V), and the shape and atoms relaxed, in the same magnetic order, the pressure changes by +1.39 and −1.28 GPa, which is a bulk modulus of 66.8 GPa. Each 1% of volume changes a by 0.33%, b by 0.29% and c by 0.40%, and the angles too.", "The integral of the spin density's size, which is 0.50 μB per atom, changes by −6.06% when squeezed and by +5.73% when stretched, so d ln m/d ln V is 2.95. The net moment changes by −0.021 and +0.014 μB per formula unit."]}, "run_times": {"this_property": ["r²SCAN relaxation in a fixed cell, 9 runs (11 atoms, 384 k-points, spin-polarised): from 34 s (2 steps) to 2.9 min (4 steps) on 16 vCPUs, summing to 14 min."]}}